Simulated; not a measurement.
{"formula": "Ca3Ag2Al4", "space_group": "C2/m", "property": "electric field gradients and quadrupole couplings", "method": {"name": "r²SCAN", "program": "dft", "known_error": "In our tests on 74 crystals, 83 quadrupole couplings of various elements lay typically 10% from the measured ones, and within 25% four times in five, though small ones can be far off."}, "notes": ["The gradients are for atoms at rest. Vzz is the tensor's principal value of largest size. A coupling is the size of eQVzz/h, for the isotope's tabulated quadrupole moment Q (Stone, IAEA, INDC(NDS)-0833, 2021). A site's number counts its element's sites in the structure's order."], "caution": "Some of these results are doubtful; see the notes after them.", "structure": {"cell": {"a": 10.953, "b": 4.595, "c": 8.865, "beta": 113.8}, "sites": [["Ca", "2a", 0, 0, 0], ["Ca", "4i", 0.3163, 0, 0.3555], ["Ag", "4i", 0.412, 0, 0.7407], ["Al", "4i", 0.0126, 0, 0.3566], ["Al", "4i", 0.2568, 0, 0.9204]], "relaxed_in": "r²SCAN", "starting_structure": "a calculated one from the Alexandria database"}, "values": {"sites": {"Ca1": {"Vzz_1e21_V_per_m2": -0.79, "asymmetry": 0.32, "isotope": "43Ca", "quadrupole_coupling_size_MHz": 0.784, "highest_NQR_line_MHz": 0.166}, "Ca2": {"Vzz_1e21_V_per_m2": 1.16, "asymmetry": 0.68, "isotope": "43Ca", "quadrupole_coupling_size_MHz": 1.15, "highest_NQR_line_MHz": 0.234}, "Ag": {"Vzz_1e21_V_per_m2": 14.4, "asymmetry": 0.04}, "Al1": {"Vzz_1e21_V_per_m2": 1.46, "asymmetry": 0.67, "Vzz_axis": "towards a neighbouring Al", "isotope": "27Al", "quadrupole_coupling_size_MHz": 5.17, "highest_NQR_line_MHz": 1.44}, "Al2": {"Vzz_1e21_V_per_m2": 2.0, "asymmetry": 0.06, "Vzz_axis": "towards a neighbouring Al", "isotope": "27Al", "quadrupole_coupling_size_MHz": 7.09, "highest_NQR_line_MHz": 2.13}}}, "ground_state": {"method": "r²SCAN", "program": "dft", "energy_above_hull_meV_per_atom": 42, "magnetic_order": "none"}, "notes_on_the_results": {"notes": ["By Löwdin's projections, Al1's p orbital along the axis of Vzz holds 0.80 electrons, and the two across it 0.91 each on average; Al2's p orbital along the axis of Vzz holds 0.73 electrons, and the two across it 0.87 each on average. These counts move charge from anions to cations, so they compare only between sites with like neighbours, and to about 0.03 electron. In our tests an imbalance of under 0.2 electron followed the gradient poorly.", "At Ca1, Ca2 and Ag, a coarser mesh of k-points may change the gradient by up to a quarter, or by 0.04 × 10²¹ V/m² where it is small."]}, "run_times": {"this_property": ["r²SCAN single point with electric field gradients, 2 runs (9 atoms): 12 s (980 k-points) and 24 s (1,920 k-points) on 16 vCPUs (AMD EPYC).", "r²SCAN single point (9 atoms, 480 k-points): 10 s on 16 vCPUs (AMD EPYC).", "Together these used 12 vCPU-minutes."]}}